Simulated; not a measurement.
{"formula": "KSrTiBr6", "space_group": "Cc", "property": "magnetic ground state among collinear orders", "method": {"name": "r²SCAN+U+rVV10 (U = 1.4 eV on Ti)", "program": "dft", "known_error": "On oxides and halides with a U in our tests, it told rightly whether a magnet has a net moment or is an antiferromagnet in 158 of 184, missed measured ordered moments by 0.3 μB on average, and gave an order to 10 of 11 that really have none. Its competing phases and elements may have used any of our builds. Put on one zero, their energies agreed within 0.13 meV per atom in nine of ten, but about one magnetic run in fifty ended in another state."}, "notes": ["The moments are spins alone, and a site's is that within a sphere whose radius is about 0.4 of its atom's shortest bond.", "In our tests on five chlorides and bromides, the gap in r²SCAN with a U was up to 1.5 eV too narrow.", "A U can give moments to a compound with one d electron that really has none, as it does the metal SrVO₃, and VO₂, whose ions really pair.", "With a U, an order of the d orbitals can distort a crystal far more than it really does."], "caution": "Some of these results are doubtful; see the notes after them.", "structure": {"cell": {"a": 7.225, "b": 12.719, "c": 12.039, "beta": 90.29}, "sites": [["K", "4a", 0, 0.0008, 0], ["Sr", "4a", 0.0039, 0.3344, 0.3029], ["Ti", "4a", 0.0039, 0.3329, 0.8562], ["Br", "4a", 0.0899, 0.1644, 0.7415], ["Br", "4a", 0.2036, 0.4591, 0.7381], ["Br", "4a", 0.206, 0.1296, 0.2394], ["Br", "4a", 0.2797, 0.2856, 0.9836], ["Br", "4a", 0.295, 0.2788, 0.4853], ["Br", "4a", 0.4366, 0.0045, 0.4822]], "relaxed_in": "r²SCAN+U+rVV10 (U = 1.4 eV on Ti)", "starting_structure": "a calculated one from the Alexandria database"}, "values": {"magnetic_order": "ferromagnetic", "kind_of_order_is_decided_in_this_method": false, "net_moment_μB_per_formula_unit": 1.0, "magnetisation_T": 0.042, "site_moments_μB": {"Ti": 0.88}, "list_of_orders": [{"order": "parallel spins", "energy_meV_per_magnetic_atom": 0}, {"order": "spins opposed in none of the Ti–Ti pairs at 7.23 Å, 1/6 at 7.31 Å and half at 7.37 Å", "energy_meV_per_magnetic_atom": 0.1}, {"order": "spins opposed in none of the Ti–Ti pairs at 7.23 Å, 1/3 at 7.31 Å and all at 7.37 Å", "energy_meV_per_magnetic_atom": 0.2}, {"order": "spins opposed in all of the Ti–Ti pairs at 7.23 Å, 2/3 at 7.31 Å and half at 7.37 Å", "energy_meV_per_magnetic_atom": 0.3}]}, "ground_state": {"method": "r²SCAN+U+rVV10", "program": "dft", "energy_above_hull_meV_per_atom": 37}, "notes_on_the_results": {"notes": ["By their coarse meshes of k-points, the list's energies can be several meV off.", "The crystal's relaxation moved far from the starting structure.", "The crystal's relaxation began in space group P-31c with 18 atoms in the primitive cell, and didn't keep that symmetry.", "The magnetic order is undecided, since the lowest states are too close to rank with confidence. One of them has opposed spins and no net moment, and the values are for another. The spins lie 7.2 Å or more apart and hardly couple, so they would be paramagnetic at all but the lowest temperatures.", "This is the lowest state found from 17 collinear starts. The list's distances and energies, per Ti, are from rougher runs with fewer k-points, on the structure relaxed from parallel spins. The gap depends on the order: in r²SCAN+U+rVV10 and on the same k-points, another state, with opposed spins and no net moment, has a gap that is 0.06 eV wider. The list leaves out further states, from +0.3 up.", "The electrons with a U may settle in several states, and this is the lowest that a search found in this cell. The orbitals with a U have less symmetry than the starting structure, and the atoms were free to follow. A run that starts from free atoms' orbitals, with high parallel spins, ends instead in a metal. That lies 49 meV per atom above the lowest state that a search of the orbitals finds, with both on a starting guess that a learned potential had relaxed and DFT hadn't."]}}